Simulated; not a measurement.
{"defect": "Ga in place of Al", "place": "2.2 Å into the amorphous Al₂O₃ from interface 1, the Ga face, (0001), of Al₀.₂₅Ga₀.₇₅N under Al₂O₃", "stack": "Al₂O₃ on Al₀.₂₅Ga₀.₇₅N(0001)", "series": ["Ga on the Al site of amorphous Al₂O₃ in a stack of Al₂O₃ on Al₀.₂₅Ga₀.₇₅N(0001), by its depth at interface 1, the Ga face, (0001), of Al₀.₂₅Ga₀.₇₅N under Al₂O₃"], "model": "The clean cell has 285 atoms and is 11.5 × 11.5 Å in the plane. It repeats 13 Å of Al₀.₂₅Ga₀.₇₅N and 11 Å of amorphous Al₂O₃, with no vacuum. The cell is a periodic stack of 13 Å of Al₀.₂₅Ga₀.₇₅N(0001), at GaN's r²SCAN lattice in the plane, and 11 Å of amorphous Al₂O₃, of about 3.2 g/cm³. The alloy's Al atoms lie at random, while its band edges are those of an ordered crystal. The channel's two faces have 12 N–Al, 10 Ga–O, 4 Al–O, 3 N–H and 1 Ga–H bonds. The film has just enough oxygen to close every shell. The learned potentials NEP89 and PET-MAD melted the film and cooled it over about 110 ps, with restraints that kept the faces' chosen bonds, the layers and a small dipole, and hindered its crystallising. It was chosen from several such quenches for a clean gap and a weak field in the channel, in r²SCAN, as Al₂O₃ on GaN(0001), whose elements were then changed. r²SCAN made and undid 24 defects in it, to let it settle, and relaxed its atoms and its period. A real interface has many local structures, and this is only one model. The disorder of so small a cell leaves a built-in field of about 0.6 V/nm in the film, in HSE06, which shifts its levels with depth. The Al₂O₃ has partly ordered, following the crystal, with its O in five planes, so it is no true glass, though its band edges are taken as the glass's.", "method": "Plane-wave PAW DFT in our DFT code, with waves that fade out about a cutoff of 510 eV and end at 561, the one k-point (¼, ¼, ¼) and 0.01 eV of Gaussian smearing. The meta-GGA r²SCAN and the screened hybrid HSE06 each relaxed all the atoms, at a fixed lattice. The learned potential PET-MAD, which knows no charge, relaxed 40 starts near this site and proposed 10 forms. Rough neutral single points, and then the relaxed states' orbitals, suggested which charges could be stable with the Fermi level between about -0.4 and 5.0 eV on HSE06's scale below. No charge past ±4 was tried, nor past ±2 in a cell that differs from the clean one only by an O atom or an added H. r²SCAN relaxed the likeliest forms, and some that were built by rule, with the charge 0 or −1. In each charge that it held, it also relaxed any new form among the lowest two that another learned potential found from those forms and 32 or more distortions. That search had two rounds, whose starts and forms are counted together, repeats included. The second had more and other distortions, and handed up to twice as many forms to r²SCAN. HSE06 relaxed the lowest of them and further starts, with the charge 0 or −1. Each charge's lowest state was then solved again, in every functional, with a free spin and a search for lower electronic states. A charge counts only if it stays at the defect. Its periodic images are removed by this study's own solution of Komsa and Pasquarello's model, with a Gaussian charge and a fitted dipole between layers of calculated permittivity, lined up at the far atoms. As a check, HSE06 relaxed each state again in a cell of twice the area, without that search. A layer's band edges are calculated apart, in the same functional on a k-mesh, and lined up by the potential at its inner atoms. They are the bulk material's, and lack a thin layer's confinement, though a monolayer's are those of the lone sheet. A crystal's have r²SCAN's shift from spin–orbit coupling, which nothing else has, and a glass's lie in the tails of its bands. No energy has vibrations or temperature.", "known_errors": "Against 10 measured levels of dangling bonds at Si and SiC under SiO₂, HSE06 was 0.58 eV off on average (28% of the gap). That failed our check, as it did no better between like cases than predicting no change. On Si its +1/0 levels were on average 0.31 eV too low (28%), and its 0/−1 levels 0.13 eV too high (12%). On SiC those of a C adatom over a second-layer C, which may not be the measured centre, were 2.01 eV too high (62%). On the hollow site, which was tried afterwards, its +1/0 level was 0.43 eV too low (13%), and its 0/−1 level 0.92 eV too high (28%). Against 46 measured levels of main-group defects in bulk crystals, placed in the middle of such stacks' channels, HSE06 gave a value for 43, and was 0.13 eV off on average (7% of the gap). That missed our marks, but beat predicting no change between like cases. Against 24 measured levels of transition metals placed likewise, HSE06 was 0.18 eV off on average (13% of the gap). That passed our check. Against 9 measured levels in insulators, which are less surely assigned, HSE06 gave a value for 7, and was 0.54 eV off on average (8% of the insulator's calculated gap), mostly too low. That missed our marks, but beat predicting no change between like cases. Against 36 measured valence offsets at insulators, HSE06 was 0.73 eV off on average (36% of their size), mostly too low. That missed our marks, but beat predicting no change between like cases. HSE06's isotropic hyperfine couplings were a median of 22% from 9 measured ones. That missed our marks, but beat predicting no change between like cases. This stack's HSE06 barrier for holes from Al₀.₂₅Ga₀.₇₅N into amorphous Al₂O₃, at its (0001) face, is 0.77 eV (77%) under the median of 2 laboratories' measurements. This stack's HSE06 barrier for electrons from Al₀.₂₅Ga₀.₇₅N into amorphous Al₂O₃, at its (0001) face, is 0.64 eV (30%) under one laboratory's measurement. A 4×4 k-mesh moved r²SCAN's formation energies of seven defects by up to 0.03 eV (about 1%) in a stack on Si that is 12 Å wide, and a Si vacancy's by 0.18 eV (about 5%) in one of 11 Å. The search for forms had one round unless the method says two, and it can miss a lower one, above all in a glass. After one round, a harder search put some charge over 0.1 eV lower in r²SCAN in 18 of 70 random defects, by 0.55 eV on average (19% of those formation energies) and up to 1.3. After two, a third round did so in 8 of 50 others, by 0.47 eV on average (23% of those formation energies) and up to 1.0. A state with fewer than two unpaired electrons had our DFT code's light search for lower electronic states, and its standard one lowered none of 180 such states. In 139 defects, VASP's r²SCAN levels on the same structures differed by 0.02 eV on average (0.8% of the first layer's HSE06 gap).", "notes": ["None of the other charges that were tried gave HSE06 a deep level in that range. This cell can't show a shallow level.", "The defect may have further levels in its own layer's wider gap, since a charge whose orbital lies in the bands of Al₀.₂₅Ga₀.₇₅N can't be kept on it here."], "conventions": "Edges, levels and orbitals count from each functional's own valence edge of Al₀.₂₅Ga₀.₇₅N, where that layer comes nearest to the defect. A formation energy has the Fermi level there, and exchanges atoms with α-Ga and fcc Al. A solid element has its r²SCAN structure, a dense k-mesh, and no spin unless it's Cr, Mn, Fe, Co or Ni. A hybrid's energy for a metal is a doubtful zero, as the program often warned there of an unstable state, and its search lowered Co and Ni by 0.1 to 0.3 eV an atom. Atoms keep their numbers in the clean stack. The near atoms' places count from the defect's centre, with z across the layers. Each is at its periodic image nearest that, so a bond may cross the cell's edge. An IAO charge is an atom's charge in our DFT code's intrinsic atomic orbitals.", "the_site_in_the_clean_stack_in_HSE06": {"atoms": [{"atom": "Al230", "bonds_angstrom": ["O 1.814", "O 1.819", "O 1.878", "O 1.970", "O 1.992"], "iao_charge": 1.3}]}, "band_edges_eV": {"HSE06": {"Al₀.₂₅Ga₀.₇₅N": {"valence": 0.0, "conduction": 3.71}, "amorphous Al₂O₃": {"valence": -0.4, "conduction": 5.03}}, "HISS": {"Al₀.₂₅Ga₀.₇₅N": {"valence": 0.0, "conduction": 4.6}, "amorphous Al₂O₃": {"valence": -0.62, "conduction": 5.89}}, "TASK": {"Al₀.₂₅Ga₀.₇₅N": {"valence": 0.0, "conduction": 3.67}, "amorphous Al₂O₃": {"valence": -0.25, "conduction": 5.86}}, "r²SCAN": {"Al₀.₂₅Ga₀.₇₅N": {"valence": 0.0, "conduction": 2.89}, "amorphous Al₂O₃": {"valence": -0.14, "conduction": 4.23}}, "G₀W₀ from HSE06, in the bulk crystal, on HSE06's scale, with no like correction to the defect's levels": {"known_error": "G₀W₀'s edges aren't shown to be better than the hybrids'. It has no vertex terms or vibrations, its gap of Si is 1.41 eV, or 26% over the 1.12 measured at room temperature, and a start from r²SCAN made seven crystals' gaps 6 to 15% narrower.", "Al₀.₂₅Ga₀.₇₅N": {"valence": -0.83, "conduction": 3.65}}}, "lowest held charges as the Fermi level rises through the gap of Al₀.₂₅Ga₀.₇₅N": {"HSE06": ["0"], "HISS": ["0"], "TASK": ["0"], "r²SCAN": ["0"]}, "charge_states": [{"charge": "0", "formation_energy_eV": {"HSE06": 2.79, "HISS": 2.95, "r²SCAN": 2.86}, "in_HSE06": {"net_spin_moment_mu_B": 0, "atoms": [{"atom": "Ga286", "bonds_angstrom": {"O225": 1.88, "O197": 1.891, "O151": 1.941, "O158": 2.014, "O212": 2.053}, "iao_charge": 1.14}], "new_bonds_angstrom": {"O151–Ga286": 1.94, "O158–Ga286": 2.01, "O197–Ga286": 1.89, "O212–Ga286": 2.05, "O225–Ga286": 1.88}, "largest_move_of_a_host_atom_angstrom": {"within 5 Å": 0.1, "beyond": 0.02}, "included_correction_for_periodic_images_eV": 0.0, "near_atoms_angstrom": {"Ga286": [0.0, 0.0, 0.0], "O225": [-1.18, 1.15, 0.91], "O197": [-0.46, -1.57, 0.95], "O151": [-1.45, -0.44, -1.21], "O158": [1.5, -0.35, -1.29], "O212": [1.55, 1.06, 0.83], "Al275": [-2.08, -1.97, -0.22], "O152": [0.29, 2.77, -1.19], "Al213": [1.74, 2.51, -0.19], "Al228": [3.06, -0.4, -0.35], "Al186": [-2.92, 0.77, 1.1], "Al178": [-0.18, -2.06, 2.61], "O176": [-3.17, -0.95, 0.94], "Al143": [1.41, -0.53, -3.09], "Ga136": [-1.66, 0.15, -3.01], "Al252": [-1.05, 2.27, 2.39], "O154": [-0.93, -3.27, -1.14]}}, "change of HSE06's formation energy in a cell of twice the area, eV": 0.0, "higher_forms_without_the_electronic_search": {"HSE06": [{"eV_higher": 0.21, "net_spin_moment_mu_B": 0, "new_bonds_angstrom": {"O151–Ga286": 1.94, "O158–Ga286": 1.97, "Al178–O217": 2.18, "O181–Al213": 1.94, "O197–Ga286": 1.91, "O212–Ga286": 2.11, "O225–Ga286": 1.88}, "broken_bonds_angstrom": {"O181–Al209": 2.95, "Al182–O239": 2.53}}], "r²SCAN": [{"eV_higher": 0.18, "net_spin_moment_mu_B": 0, "new_bonds_angstrom": {"O151–Ga286": 1.95, "O158–Ga286": 1.97, "Al178–O217": 2.19, "O181–Al213": 1.94, "O197–Ga286": 1.91, "O212–Ga286": 2.11, "O225–Ga286": 1.88}, "broken_bonds_angstrom": {"O181–Al209": 2.95, "Al182–O239": 2.53}}]}}], "to_add_to_HSE06's_formation_energies_eV": {"with Al from amorphous Al₂O₃ that is in equilibrium with the element O": -7.49}, "charges_tried_and_not_held": {"HSE06": {"−1": "an electron lay in the stack's own empty states, wholly or in part"}, "r²SCAN": {"−1": "an electron lay in the stack's own empty states, wholly or in part"}}, "agreement_of_the_functionals": {"formation_energies_of_one_sign": "1 of 1"}, "run_times": ["r²SCAN relaxation in our DFT code (285 atoms): 55 s on 16 vCPUs (AMD EPYC).", "search of the defect's forms with the learned potential PET-MAD, 2 runs (285 atoms): 150 to 187 s each on 16 vCPUs (Intel Xeon).", "r²SCAN single point with a search for lower states in our DFT code (285 atoms): 111 s on 16 vCPUs (AMD EPYC).", "r²SCAN rough single points on the proposed forms in our DFT code, 2 runs (285 atoms): 44 to 217 s each on 16 vCPUs (Intel Xeon).", "r²SCAN relaxation in our DFT code, 6 runs (285 atoms): 11 to 16 s each on one H100.", "relaxations with a learned potential, and not DFT, 2 runs (285 atoms): 9 to 15 s each on one shared H100.", "r²SCAN single point with a search for lower states in our DFT code (285 atoms): 13 s on one H100.", "HSE06 relaxation in our DFT code (285 atoms): 322 s on 16 vCPUs (AMD EPYC).", "HSE06 single point with a search for lower states in our DFT code (285 atoms): 36 s on one H200.", "HSE06 relaxation in our DFT code, 4 runs (285 to 570 atoms): 16 to 37 s each on one H100.", "HSE06 single point with a search for lower states in our DFT code (285 atoms): 50 s on one H100.", "HISS single point with a search for lower states in our DFT code (285 atoms): 52 s on one H100.", "HISS single point with a search for lower states in our DFT code (285 atoms): 59 s on one H200.", "TASK single point with a search for lower states in our DFT code (285 atoms): 13 s on one H100.", "TASK single point with a search for lower states in our DFT code (285 atoms): 141 s on 16 vCPUs (AMD EPYC).", "HSE06 relaxation in our DFT code (570 atoms): 31 s on one H200."]}